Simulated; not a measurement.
{"formula": "Cs2SeS4", "space_group": "C2/m", "property": "band gap", "method": {"name": "HSE06, without phonons or spin–orbit coupling, but for the values that name the coupling", "program": "dft", "known_error": "In our tests on 150 semiconductors to which it gave 1 to 4 eV, HSE06 missed the measured gap by 0.3 eV on average, and was up to about 1 eV too narrow in ionic ones."}, "notes": ["HSE06's band edges were sought on its k-mesh, at points where the ground state's bands lie at or near their edges, and where its own levels pointed to a narrower gap. So a place that symmetry doesn't fix is usually taken from those bands, and is only rough.", "Coordinates of k are in the reciprocal axes of the conventional cell."], "values": {"band_gap_eV": 2.19, "gap_type": "indirect", "valence_top_at": "near k = (0.57, 0.55, −0.3)", "conduction_bottom_at": "zone-boundary point k = (1, 0, −0.5)", "least_direct_gap_eV": 2.32, "least_direct_gap_at": "zone-boundary point k = (1, 0, −0.5)", "band_gap_with_spin_orbit_eV": 2.18}, "structure": {"cell": {"a": 11.49, "b": 8.223, "c": 4.914, "beta": 114.33}, "sites": [["Cs", "4i", 0.3166, 0, 0.6583], ["Se", "2a", 0, 0, 0], ["S", "8j", 0.0643, 0.2213, 0.7198]], "relaxed_in": "r²SCAN+rVV10", "starting_structure": "a calculated one, made by putting other elements into a structure from the Materials Project or the Crystallography Open Database and relaxing it with the learned potential PET-OMat"}, "ground_state": {"method": "r²SCAN+rVV10", "program": "dft", "energy_above_hull_meV_per_atom": 28, "band_gap_eV": 1.63, "magnetic_order": "none"}, "notes_on_the_results": {"notes": ["The gap with spin–orbit coupling is HSE06's, less the 0.01 eV that the coupling takes from the gap in r²SCAN on this structure."]}, "run_times": {"this_property": ["HSE06 single point with band energies (7 atoms, 45 k-points, bands at 9 k-points): 13 s on 16 vCPUs (Intel Xeon).", "r²SCAN single point, 2 runs (7 atoms): 7 s (45 k-points) and 19 s (192 k-points) on 4 vCPUs (Intel Xeon).", "r²SCAN single point with band energies, 3 runs (7 atoms, 45 k-points): from 9 s (bands at 17 k-points) to 19 s (bands at 107 k-points) on 4 vCPUs (Intel Xeon), summing to 41 s.", "r²SCAN+SOC single point with band energies (7 atoms, 45 k-points, with a search for the band edges over many further k-points): 15 s on 16 vCPUs (Intel Xeon).", "Together these used 12 vCPU-minutes.", "Of these, the runs added for a study of the band edges with spin–orbit coupling (methods run: r²SCAN, r²SCAN+SOC) used 8.5 vCPU-minutes.", "A calculation may also rest on runs that weren't added for it."]}}